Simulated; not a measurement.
{"formula": "La5SnSi2", "space_group": "I4/mcm", "property": "Mössbauer parameters", "of": {"nucleus": "119Sn"}, "method": {"name": "r²SCAN", "program": "dft", "known_error": "In our tests its isomer shifts missed 27 measured ones by 0.12 mm/s on average, and its splittings were typically a quarter off, and too large for tin(II)."}, "notes": ["The parameters are for atoms at rest. Velocities are for the γ ray of 23.87 keV. The splitting has the sign of eQVzz, for the excited level's tabulated quadrupole moment Q of −132 mb (Stone, IAEA, INDC(NDS)-0833, 2021).", "The hyperfine field rests on the calculated magnetic order, leaves out its orbital and dipolar parts, and isn't given as a value. At Sb in Pd₂MnSb it was 15% too large (Phys. Rev. C 13, OSTI 7362589).", "The isomer shift is against CaSnO₃ or SnO₂, from the density at the nucleus by a straight line that is fitted to the measured shifts of 27 sites. How well it ranks similar crystals hasn't been tested.", "Spin–orbit coupling is left out, which can move the gradients at and beside Sn. In our tests it moved some heavy elements' by next to nothing, and Bi's in Bi₂Se₃ by over half.", "The gradients are those of the magnetic state, whose order, uneven filling of the orbitals or slight distortion can give a site a gradient or an asymmetry that the structure's symmetry forbids.", "The remaining notes are on the crystal's structure and ground state.", "r²SCAN can give a metal moments that are too large, or that the real one lacks, and can choose the wrong order."], "structure": {"cell": {"a": 8.139, "c": 14.703}, "sites": [["La", "4c", 0, 0, 0], ["La", "16l", 0.1757, 0.6757, 0.1402], ["Sn", "4a", 0, 0, 0.25], ["Si", "8h", 0.3877, 0.8877, 0]], "relaxed_in": "r²SCAN", "starting_structure": "a calculated one from the Alexandria database"}, "values": {"sites": {"Sn": {"isomer_shift_mm_per_s": 1.82, "quadrupole_splitting_mm_per_s": -0.22, "Vzz_1e21_V_per_m2": 2.6, "asymmetry": 0, "Vzz_axis": "along c (towards a neighbouring La)", "contact_hyperfine_field_T": null}}}, "ground_state": {"method": "r²SCAN", "program": "dft", "energy_above_hull_meV_per_atom": 0, "magnetic_order": "ferromagnetic"}, "notes_on_the_results": {"notes": ["At Sn the calculation gives a contact hyperfine field of −4.2 T, counted as positive along the crystal's net spin moment.", "By Löwdin's projections, Sn's valence shell holds 1.37 s and 3.20 p electrons, of which the p orbital along the axis of Vzz holds 1.05 electrons, and the two across it 1.07 each on average. These counts move charge from anions to cations, so they compare only between sites with like neighbours, and to about 0.03 electron. In our tests an imbalance of under 0.2 electron followed the gradient poorly. In a few test crystals an s electron was worth about +3.6 mm/s of shift, and a p electron −0.4."]}, "run_times": {"this_property": ["r²SCAN single point with electric field gradients, 2 runs (16 atoms, spin-polarised): 29 s (200 k-points) and 86 s (432 k-points) on 16 vCPUs (AMD EPYC).", "r²SCAN single point (16 atoms, 200 k-points, spin-polarised): 63 s on 16 vCPUs (AMD EPYC).", "Together these used 47 vCPU-minutes."]}}